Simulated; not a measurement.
{"formula": "Ba4SrH10", "space_group": "R-3m", "property": "refractive index and optical absorption", "method": {"name": "r²SCAN by independent particles, moved to HSE06's gap, without excitons, local fields, phonons or spin–orbit coupling", "program": "dft", "known_error": "In our tests on 54 crystals with direct gaps over 1.2 eV, it missed the refractive index measured below the gap by 3% on average, while Abbe numbers were about a quarter too high, and absorption near the edge was often only half the measured."}, "notes": ["The onsets share the error of HSE06's gap. In our tests on 150 semiconductors to which it gave 1 to 4 eV, HSE06 missed the measured gap by 0.3 eV on average, and was up to about 1 eV too narrow in ionic ones.", "Coordinates of k are in the reciprocal axes of the conventional cell.", "The remaining notes are on the crystal's structure and ground state.", "The gap in r²SCAN is typically 20 to 30% too narrow, by our tests."], "caution": "Some of these results are doubtful; see the notes after them.", "values": {"refractive_index_at_long_wavelengths": 1.81, "electronic_permittivity": 3.27, "refractive_index_at_589_nm": 1.88, "birefringence_at_long_wavelengths": 0.002, "birefringence_at_589_nm": 0.002, "abbe_number": null, "onset_of_direct_absorption_at_1_per_μm_eV": 3.17, "onset_above_band_gap_eV": 1.11, "onset_of_direct_absorption_at_10_per_μm_eV": 4.11, "direct_absorption_at_589_nm_per_μm": 0, "efficiency_of_an_ideal_solar_cell_0.5_μm_thick_by_direct_absorption_percent": 1.8}, "structure": {"cell": {"a": 4.416, "c": 54.015}, "sites": [["Ba", "6c", 0, 0, 0.2008], ["Ba", "6c", 0, 0, 0.3976], ["Sr", "3a", 0, 0, 0], ["H", "6c", 0, 0, 0.0467], ["H", "6c", 0, 0, 0.15], ["H", "6c", 0, 0, 0.2517], ["H", "6c", 0, 0, 0.3473], ["H", "6c", 0, 0, 0.4485]], "relaxed_in": "r²SCAN", "starting_structure": "a calculated one from the Alexandria database"}, "ground_state": {"method": "r²SCAN", "program": "dft", "energy_above_hull_meV_per_atom": 46, "magnetic_order": "none"}, "notes_on_the_results": {"notes": ["Every transition is moved up by 0.71 eV, which makes the least direct gap 3.09 eV, as in HSE06. The band gap in HSE06 is 2.06 eV, and without phonons nothing is absorbed between the two.", "The transition across r²SCAN's least direct gap, at the zone-boundary point k = (0, 0.5, 1), is forbidden or nearly so: its Kane energy 2|p|²/m is under 0.01 eV. The first transition at that point whose mean Kane energy is 1 eV or more lies 0.07 eV higher.", "Up to 10 eV, the mean ε₂, smoothed by 0.1 eV, has peaks of 3.4 at 5.7 eV, 2.9 at 6.8 eV, 3.8 at 8.2 eV and 3.8 at 8.8 eV.", "The mean index rises by 0.0606 from 656 to 486 nm, for an Abbe number of 14.5, which doesn't count, since with phonons the crystal would absorb some of that light across its indirect gap.", "Sunlight (AM1.5G) offers 13.2 mA/cm² above the band gap of 2.06 eV, of which a film 500 nm thick on a mirror, with no reflection at its front, absorbs 1.2 by direct transitions. With only the radiative loss of a perfect absorber with that gap, a film's efficiency would be 1.8%. With so indirect a gap a real film also absorbs with a phonon's help, as silicon does, and could be far more efficient."]}, "run_times": {"this_property": ["HSE06 single point with band energies (15 atoms, 64 k-points, bands at 2 k-points): 26 s on 16 vCPUs (Intel Xeon).", "r²SCAN single point with independent-particle optics (15 atoms, 64 k-points, 114 bands, k·p interpolation between the k-points): 18 s on 4 vCPUs (AMD EPYC).", "r²SCAN single point with independent-particle optics (15 atoms, 64 k-points, 1 k-point for the optics, 50 empty bands): 6 s on 4 vCPUs (AMD EPYC).", "Together these used 8.5 vCPU-minutes."]}}